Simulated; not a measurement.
{"series": "Responses to fields and strains: ZrO2 with n Nb on cation sites and n N on anion sites, in a cell of 32 formula units, stress-free", "what_changes": "the number n", "about": "These values are gathered from the members' own records, and the series may have further members that aren't given here. A pair of members is compared in the methods that have both. The methods disagree on it if two put it in opposite orders, each by more than any stated margin, and it's otherwise too close to tell if one is within that margin. Signs are counted likewise. A percentage is null where the mean size is within the margin. Agreement between methods doesn't show that they're right.", "quantities": [{"quantity": "the polar phase's mean static permittivity", "methods_and_checks": ["DFT, for one domain at 0 K, from structures that the learned potential PET-MAD proposed. Each functional has its own relaxations. Against measurements, the static permittivity of stress-free cells in r²SCAN+rVV10 had errors of −31 to +145% (8 values) in HfO2 and its alloys and −11 to +27% (6 values) in ZrO2 and its alloys."], "members": [{"member": "n = 0 (Zr32O64)", "r²SCAN+rVV10": 25.0, "r²SCAN": 25.8, "PBEsol": 26.4, "LDA": 24.5, "HSE06": 24.8}, {"member": "n = 1 (Zr31NbO63N)", "r²SCAN+rVV10": 25.6, "r²SCAN": 26.5, "PBEsol": 27.0, "LDA": 25.1, "HSE06": 25.5}, {"member": "n = 2 (Zr30Nb2O62N2)", "r²SCAN+rVV10": 26.4, "r²SCAN": 27.3, "PBEsol": 27.6, "LDA": 25.7, "HSE06": 26.3}, {"member": "n = 4 (Zr28Nb4O60N4)", "r²SCAN+rVV10": 27.6, "r²SCAN": 28.6, "PBEsol": 28.8, "LDA": 26.7, "HSE06": 27.5}], "agreement": {"margin": 0.3, "all methods": {"on_each_member's_sign": {"agree": 4, "disagree": 0}, "on_each_pair's_order": {"agree": 6, "disagree": 0}}, "r²SCAN against r²SCAN+rVV10": {"on_each_member's_sign": {"agree": 4, "disagree": 0}, "on_each_pair's_order": {"agree": 6, "disagree": 0}, "mean_difference": 0.9, "mean_absolute_difference_as_percent_of_the_mean_size": 3.4, "mean_absolute_difference_in_changes_between_members_as_percent_of_their_mean_size": 7.0}, "PBEsol against r²SCAN+rVV10": {"on_each_member's_sign": {"agree": 4, "disagree": 0}, "on_each_pair's_order": {"agree": 6, "disagree": 0}, "mean_difference": 1.3, "mean_absolute_difference_as_percent_of_the_mean_size": 5.0, "mean_absolute_difference_in_changes_between_members_as_percent_of_their_mean_size": 9.3}, "LDA against r²SCAN+rVV10": {"on_each_member's_sign": {"agree": 4, "disagree": 0}, "on_each_pair's_order": {"agree": 6, "disagree": 0}, "mean_difference": -0.65, "mean_absolute_difference_as_percent_of_the_mean_size": 2.5, "mean_absolute_difference_in_changes_between_members_as_percent_of_their_mean_size": 16.3}, "HSE06 against r²SCAN+rVV10": {"on_each_member's_sign": {"agree": 4, "disagree": 0}, "on_each_pair's_order": {"agree": 6, "disagree": 0}, "mean_difference": -0.125, "mean_absolute_difference_as_percent_of_the_mean_size": 0.5, "mean_absolute_difference_in_changes_between_members_as_percent_of_their_mean_size": 3.5}}}, {"quantity": "the polar phase's e33, in C/m²", "methods_and_checks": ["DFT, for one domain at 0 K, from structures that the learned potential PET-MAD proposed. Each functional has its own relaxations. Signs are for an axis along the polarisation, as counted from the fluorite structure. This quantity wasn't checked against measurements in HfO2 or ZrO2."], "members": [{"member": "n = 0 (Zr32O64)", "r²SCAN+rVV10": -1.66, "r²SCAN": -1.48, "PBEsol": -1.56, "LDA": -1.78, "HSE06": -1.41}, {"member": "n = 1 (Zr31NbO63N)", "r²SCAN+rVV10": -1.65, "r²SCAN": -1.5, "PBEsol": -1.54, "LDA": -1.73, "HSE06": -1.44}, {"member": "n = 2 (Zr30Nb2O62N2)", "r²SCAN+rVV10": -1.69, "r²SCAN": -1.57, "PBEsol": -1.56, "LDA": -1.73, "HSE06": -1.52}, {"member": "n = 4 (Zr28Nb4O60N4)", "r²SCAN+rVV10": -1.54, "r²SCAN": -1.42, "PBEsol": -1.4, "LDA": -1.58, "HSE06": -1.39}], "agreement": {"margin": 0.015, "all methods": {"on_each_member's_sign": {"agree": 4, "disagree": 0}, "on_each_pair's_order": {"agree": 3, "disagree": 2, "too_close_to_tell": 1}}, "r²SCAN against r²SCAN+rVV10": {"on_each_member's_sign": {"agree": 4, "disagree": 0}, "on_each_pair's_order": {"agree": 5, "disagree": 0, "too_close_to_tell": 1}, "mean_difference": 0.142, "mean_absolute_difference_as_percent_of_the_mean_size": 8.7, "mean_absolute_difference_in_changes_between_members_as_percent_of_their_mean_size": 45.7}, "PBEsol against r²SCAN+rVV10": {"on_each_member's_sign": {"agree": 4, "disagree": 0}, "on_each_pair's_order": {"agree": 4, "disagree": 0, "too_close_to_tell": 2}, "mean_difference": 0.12, "mean_absolute_difference_as_percent_of_the_mean_size": 7.3, "mean_absolute_difference_in_changes_between_members_as_percent_of_their_mean_size": 30.4}, "LDA against r²SCAN+rVV10": {"on_each_member's_sign": {"agree": 4, "disagree": 0}, "on_each_pair's_order": {"agree": 3, "disagree": 1, "too_close_to_tell": 2}, "mean_difference": -0.07, "mean_absolute_difference_as_percent_of_the_mean_size": 4.3, "mean_absolute_difference_in_changes_between_members_as_percent_of_their_mean_size": 60.9}, "HSE06 against r²SCAN+rVV10": {"on_each_member's_sign": {"agree": 4, "disagree": 0}, "on_each_pair's_order": {"agree": 5, "disagree": 0, "too_close_to_tell": 1}, "mean_difference": 0.195, "mean_absolute_difference_as_percent_of_the_mean_size": 11.9, "mean_absolute_difference_in_changes_between_members_as_percent_of_their_mean_size": 73.9}}}, {"quantity": "the polar phase's d33 with its plane clamped, in pm/V", "methods_and_checks": ["DFT, for one domain at 0 K, from structures that the learned potential PET-MAD proposed. Each functional has its own relaxations. Signs are for an axis along the polarisation, as counted from the fluorite structure. This quantity wasn't checked against measurements in HfO2 or ZrO2."], "members": [{"member": "n = 0 (Zr32O64)", "r²SCAN+rVV10": -4.43, "r²SCAN": -3.9, "PBEsol": -4.29, "LDA": -4.76, "HSE06": -3.56}, {"member": "n = 1 (Zr31NbO63N)", "r²SCAN+rVV10": -4.36, "r²SCAN": -3.92, "PBEsol": -4.19, "LDA": -4.59, "HSE06": -3.62}, {"member": "n = 2 (Zr30Nb2O62N2)", "r²SCAN+rVV10": -4.44, "r²SCAN": -4.07, "PBEsol": -4.22, "LDA": -4.55, "HSE06": -3.8}, {"member": "n = 4 (Zr28Nb4O60N4)", "r²SCAN+rVV10": -3.99, "r²SCAN": -3.65, "PBEsol": -3.75, "LDA": -4.08, "HSE06": -3.45}], "agreement": {"margin": 0.05, "all methods": {"on_each_member's_sign": {"agree": 4, "disagree": 0}, "on_each_pair's_order": {"agree": 3, "disagree": 2, "too_close_to_tell": 1}}, "r²SCAN against r²SCAN+rVV10": {"on_each_member's_sign": {"agree": 4, "disagree": 0}, "on_each_pair's_order": {"agree": 4, "disagree": 0, "too_close_to_tell": 2}, "mean_difference": 0.42, "mean_absolute_difference_as_percent_of_the_mean_size": 9.8, "mean_absolute_difference_in_changes_between_members_as_percent_of_their_mean_size": 45.1}, "PBEsol against r²SCAN+rVV10": {"on_each_member's_sign": {"agree": 4, "disagree": 0}, "on_each_pair's_order": {"agree": 4, "disagree": 0, "too_close_to_tell": 2}, "mean_difference": 0.193, "mean_absolute_difference_as_percent_of_the_mean_size": 4.5, "mean_absolute_difference_in_changes_between_members_as_percent_of_their_mean_size": 24.6}, "LDA against r²SCAN+rVV10": {"on_each_member's_sign": {"agree": 4, "disagree": 0}, "on_each_pair's_order": {"agree": 4, "disagree": 0, "too_close_to_tell": 2}, "mean_difference": -0.19, "mean_absolute_difference_as_percent_of_the_mean_size": 4.4, "mean_absolute_difference_in_changes_between_members_as_percent_of_their_mean_size": 59.2}, "HSE06 against r²SCAN+rVV10": {"on_each_member's_sign": {"agree": 4, "disagree": 0}, "on_each_pair's_order": {"agree": 4, "disagree": 1, "too_close_to_tell": 1}, "mean_difference": 0.698, "mean_absolute_difference_as_percent_of_the_mean_size": 16.2, "mean_absolute_difference_in_changes_between_members_as_percent_of_their_mean_size": 76.8}}}, {"quantity": "the tetragonal phase's mean static permittivity", "methods_and_checks": ["DFT, for one domain at 0 K, from structures that the learned potential PET-MAD proposed. Each functional has its own relaxations. Against measurements, the static permittivity of stress-free cells in r²SCAN+rVV10 had errors of −31 to +145% (8 values) in HfO2 and its alloys and −11 to +27% (6 values) in ZrO2 and its alloys."], "members": [{"member": "n = 0 (Zr32O64)", "r²SCAN+rVV10": 48.7, "r²SCAN": 56.8, "PBEsol": 51.5, "LDA": 40.2, "HSE06": 52.3}, {"member": "n = 1 (Zr31NbO63N)", "r²SCAN+rVV10": 49.0, "r²SCAN": 56.8, "PBEsol": 51.9, "LDA": 40.3, "HSE06": 52.9}, {"member": "n = 2 (Zr30Nb2O62N2)", "r²SCAN+rVV10": 49.5, "r²SCAN": 53.7, "PBEsol": 53.3, "LDA": 41.3, "HSE06": 49.2}, {"member": "n = 4 (Zr28Nb4O60N4)", "note": "In r²SCAN, PBEsol and HSE06 the tetragonal cell has distorted with the cell's own period, and only 68 to 75% of the Hf and Zr that could have eight bonds keep them. That can halve its permittivity. The other methods are in a less distorted form.", "r²SCAN+rVV10": 45.5, "r²SCAN": 44.4, "PBEsol": 42.9, "LDA": 45.8, "HSE06": 38.4}], "agreement": {"margin": 0.4, "all methods": {"on_each_member's_sign": {"agree": 4, "disagree": 0}, "on_each_pair's_order": {"agree": 0, "disagree": 5, "too_close_to_tell": 1}}, "r²SCAN against r²SCAN+rVV10": {"on_each_member's_sign": {"agree": 4, "disagree": 0}, "on_each_pair's_order": {"agree": 3, "disagree": 2, "too_close_to_tell": 1}, "mean_difference": 4.75, "mean_absolute_difference_as_percent_of_the_mean_size": 11.0, "mean_absolute_difference_in_changes_between_members_as_percent_of_their_mean_size": 253.7}, "PBEsol against r²SCAN+rVV10": {"on_each_member's_sign": {"agree": 4, "disagree": 0}, "on_each_pair's_order": {"agree": 5, "disagree": 0, "too_close_to_tell": 1}, "mean_difference": 1.72, "mean_absolute_difference_as_percent_of_the_mean_size": 6.3, "mean_absolute_difference_in_changes_between_members_as_percent_of_their_mean_size": 156.9}, "LDA against r²SCAN+rVV10": {"on_each_member's_sign": {"agree": 4, "disagree": 0}, "on_each_pair's_order": {"agree": 2, "disagree": 3, "too_close_to_tell": 1}, "mean_difference": -6.28, "mean_absolute_difference_as_percent_of_the_mean_size": 13.3, "mean_absolute_difference_in_changes_between_members_as_percent_of_their_mean_size": 222.0}, "HSE06 against r²SCAN+rVV10": {"on_each_member's_sign": {"agree": 4, "disagree": 0}, "on_each_pair's_order": {"agree": 3, "disagree": 2, "too_close_to_tell": 1}, "mean_difference": 0.025, "mean_absolute_difference_as_percent_of_the_mean_size": 7.7, "mean_absolute_difference_in_changes_between_members_as_percent_of_their_mean_size": 300.0}}}, {"quantity": "the monoclinic phase's mean static permittivity", "methods_and_checks": ["DFT, for one domain at 0 K, from structures that the learned potential PET-MAD proposed. Each functional has its own relaxations. Against measurements, the static permittivity of stress-free cells in r²SCAN+rVV10 had errors of −31 to +145% (8 values) in HfO2 and its alloys and −11 to +27% (6 values) in ZrO2 and its alloys."], "members": [{"member": "n = 0 (Zr32O64)", "r²SCAN+rVV10": 19.8, "r²SCAN": 20.1, "PBEsol": 20.6, "LDA": 19.5, "HSE06": 19.2}, {"member": "n = 1 (Zr31NbO63N)", "r²SCAN+rVV10": 20.3, "r²SCAN": 20.6, "PBEsol": 21.1, "LDA": 20.0, "HSE06": 19.8}, {"member": "n = 2 (Zr30Nb2O62N2)", "r²SCAN+rVV10": 20.8, "r²SCAN": 21.1, "PBEsol": 21.6, "LDA": 20.4, "HSE06": 20.3}, {"member": "n = 4 (Zr28Nb4O60N4)", "r²SCAN+rVV10": 22.0, "r²SCAN": 22.4, "PBEsol": 22.8, "LDA": 21.5, "HSE06": 21.5}], "agreement": {"margin": 0.2, "all methods": {"on_each_member's_sign": {"agree": 4, "disagree": 0}, "on_each_pair's_order": {"agree": 6, "disagree": 0}}, "r²SCAN against r²SCAN+rVV10": {"on_each_member's_sign": {"agree": 4, "disagree": 0}, "on_each_pair's_order": {"agree": 6, "disagree": 0}, "mean_difference": 0.325, "mean_absolute_difference_as_percent_of_the_mean_size": 1.6, "mean_absolute_difference_in_changes_between_members_as_percent_of_their_mean_size": 4.2}, "PBEsol against r²SCAN+rVV10": {"on_each_member's_sign": {"agree": 4, "disagree": 0}, "on_each_pair's_order": {"agree": 6, "disagree": 0}, "mean_difference": 0.8, "mean_absolute_difference_as_percent_of_the_mean_size": 3.9, "mean_absolute_difference_in_changes_between_members_as_percent_of_their_mean_size": 0.0}, "LDA against r²SCAN+rVV10": {"on_each_member's_sign": {"agree": 4, "disagree": 0}, "on_each_pair's_order": {"agree": 6, "disagree": 0}, "mean_difference": -0.375, "mean_absolute_difference_as_percent_of_the_mean_size": 1.8, "mean_absolute_difference_in_changes_between_members_as_percent_of_their_mean_size": 9.9}, "HSE06 against r²SCAN+rVV10": {"on_each_member's_sign": {"agree": 4, "disagree": 0}, "on_each_pair's_order": {"agree": 6, "disagree": 0}, "mean_difference": -0.525, "mean_absolute_difference_as_percent_of_the_mean_size": 2.5, "mean_absolute_difference_in_changes_between_members_as_percent_of_their_mean_size": 4.2}}}]}